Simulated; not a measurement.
{"formula": "Na3MnTi2Te6", "space_group": "C2/m", "property": "magnetic ground state among collinear orders", "method": {"name": "r²SCAN+rVV10", "program": "dft", "known_error": "On insulators without a U in our tests, it told rightly whether a magnet has a net moment or is an antiferromagnet in 124 of 135, missed measured ordered moments by 0.4 μB on average, and gave an order to 9 of 22 that really have none. Its competing phases and elements may have used any of our builds. Put on one zero, their energies agreed within 0.13 meV per atom in nine of ten, but about one magnetic run in fifty ended in another state."}, "notes": ["The moments are spins alone, and a site's is that within a sphere whose radius is about 0.4 of its atom's shortest bond.", "A label such as Te1 counts that element's sites, in the structure's order.", "The values with spin–orbit coupling rest on a further run, with no atom moved and the spins started along c. All the others leave it out."], "caution": "Some of these results are doubtful; see the notes after them.", "structure": {"cell": {"a": 7.13, "b": 12.207, "c": 7.768, "beta": 107.84}, "sites": [["Na", "2a", 0, 0, 0], ["Na", "4g", 0, 0.3275, 0], ["Mn", "2d", 0, 0.5, 0.5], ["Ti", "4h", 0, 0.1514, 0.5], ["Te", "4i", 0.2375, 0, 0.7284], ["Te", "8j", 0.2365, 0.3299, 0.7058]], "relaxed_in": "r²SCAN+rVV10", "starting_structure": "a calculated one from the Alexandria database"}, "values": {"magnetic_order": "ferromagnetic", "kind_of_order_is_decided_in_this_method": false, "net_moment_μB_per_formula_unit": 6.0, "magnetisation_T": 0.22, "site_moments_μB": {"Mn": 4.37, "Ti": 0.67, "Te1": -0.03, "Te2": -0.03}, "with_spin_orbit": {"sizes_of_spin_moments_μB": {"Mn": 4.37, "Ti": 0.68}, "net_spin_moment_μB_per_formula_unit": 6.02}, "without_it_on_the_same_k_points": {"sizes_of_spin_moments_μB": {"Mn": 4.37, "Ti": 0.67}, "net_spin_moment_μB_per_formula_unit": 6.0}, "list_of_orders": [{"order": "parallel spins", "energy_meV_per_magnetic_atom": 0}, {"order": "spins opposed in none of the Ti–Ti pairs at 3.70 Å, none of the Mn–Ti pairs at 4.02 Å, none at 4.26 Å and half at 7.71 Å", "energy_meV_per_magnetic_atom": 0.5}, {"order": "spins opposed in none of the Ti–Ti pairs at 3.70 Å, none of the Mn–Ti pairs at 4.02 Å, none at 4.26 Å and all at 7.71 Å", "energy_meV_per_magnetic_atom": 0.9}, {"order": "Mn opposed to Ti (spins opposed in none of the Ti–Ti pairs at 3.70 Å, all of the Mn–Ti pairs at 4.02 Å, all at 4.26 Å and all at 7.71 Å) (0.4 μB on Ti)", "energy_meV_per_magnetic_atom": 25}, {"order": "spins opposed in all of the Ti–Ti pairs at 3.70 Å, half of the Mn–Ti pairs at 4.02 Å, none at 4.26 Å and half at 7.71 Å (0.4 μB on Ti)", "energy_meV_per_magnetic_atom": 77}]}, "ground_state": {"method": "r²SCAN+rVV10", "program": "dft", "energy_above_hull_meV_per_atom": 19}, "notes_on_the_results": {"notes": ["By their coarse meshes of k-points, the list's energies can be several meV off.", "The magnetic order is undecided, since the lowest states are too close to rank with confidence. One of them has opposed spins and no net moment, and the values are for another.", "This is the lowest state found from 14 collinear starts. The list's distances and energies, per Mn or Ti atom, are from rougher runs with fewer k-points, on the structure relaxed from parallel spins. With the full k-points, and relaxed only where that promised a gain, the best other state of short period (spins opposed in none of the Ti–Ti pairs at 3.70 Å, none of Mn–Ti at 4.02 Å, none at 4.26 Å and all at 7.71 Å) lies 0.9 meV per Mn or Ti atom higher. An order that turns over less often, as with two layers up and two down, or unevenly, as with one spin in four, lies closer to parallel spins, at +0.5 meV per Mn or Ti atom with the full k-points, but isn't counted as the best other state. The list leaves out further states, from +8.7 up.", "Calculated moments can open a gap as narrow as this crystal's in one that is really a metal, as r²SCAN's do in TaSe₂, though a real gap may also be wider."]}}